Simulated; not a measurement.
{"formula": "InN", "space_group": "F-43m", "property": "point defect", "of": {"defect": "In vacancy"}, "method": {"name": "HSE06 supercell at one k-point, with the atoms held where r²SCAN left them after a search in PBEsol, and corrected for its size", "program": "VASP 6.6.1, with our DFT code for the band gap and the permittivities, and pydefect 0.10.1 for the correction", "known_error": "This sort of defect wasn't checked systematically, but donors' levels deeper than 0.1 eV were 0.3 eV from measured ones on average, and anion vacancies' 0.5 eV; those tests had no host whose gap r²SCAN closes."}, "notes": ["Charges from +3 to −3 were calculated, in a supercell of 54 atoms whose images lie 10.6 Å apart. There, at one mean-value k-point, away from Γ, VASP relaxed 39 defect structures with PBEsol, and then, with r²SCAN, the best at each charge that the defect held. A relaxation stops, often at its first step in the second functional, once it is predicted to gain under 4 meV more in the first or 8 meV in the second, and that gain is counted. One that runs out of steps may have up to 50 meV left. The size correction (after Kumagai and Oba) uses a static permittivity of 12.7, from our DFT code's perturbation theory with r²SCAN. That functional gives this crystal next to no gap, so the permittivity is a rough one, from a coarse k-mesh that avoids the points of high symmetry, and with the response to a field in HSE06.", "At a charge of −1 or above, the vacancy's holes can bond the anions around it in many ways. So further starting structures brought those anions together, or moved one towards the empty site. The most promising new structures, if any, were also relaxed in r²SCAN, and count where it finds them clearly lower. A still lower one isn't ruled out.", "Only the nearest neighbours are listed, so longer bonds may be left out."], "caution": "Some of these results are doubtful; see the notes after them.", "values": {"host_band_gap_eV": 0.47, "stable_charges": null, "transition_levels": [{"charges": "+2/+1", "above_valence_band_eV": null, "below_conduction_band_eV": null}, {"charges": "+1/0", "above_valence_band_eV": null, "below_conduction_band_eV": null}]}, "structure": {"cell": {"a": 4.999}, "sites": [["In", "4a", 0, 0, 0], ["N", "4c", 0.25, 0.25, 0.25]], "relaxed_in": "r²SCAN", "starting_structure": "a calculated one from the Open Quantum Materials Database"}, "ground_state": {"method": "r²SCAN", "program": "our DFT code", "energy_above_hull_meV_per_atom": 13, "magnetic_order": "none"}, "notes_on_the_results": {"notes": ["VASP then ran HSE06 on three of the defect's structures and on the perfect cell, with the atoms held. Those are the states that were stable in r²SCAN or might become so, and the hybrid hasn't tested any other charge. The valence-band top is the perfect cell's highest level, moved by r²SCAN's step from its k-point to the true top, and the gap of 0.5 eV is HSE06's by our DFT code.", "As the Fermi level rises through the gap, the defect's charge seems to go from +2 to +1, then 0. (+2/+1) isn't settled: at a charge of +1, a further electron may well be held like the one before it, but this method can't show by how much. (+1/0) isn't settled: at a charge of +1, a further electron may well be held like the one before it, but this method can't show by how much. It isn't known whether the defect can turn negative.", "Counting from the valence-band top, the study from r²SCAN's energies, in the same gap, has (+2/+1) not settled; (+1/0) not settled. Not all of that study's levels are settled.", "At a charge of +2, with one unpaired electron and 68% of the atoms' spin on two In and six N, one N atom nearby moves 2.6 Å, into the empty site, and then has 2 N at 1.30 to 1.39 Å, while one other N atom moves 2.5 Å, and 4 atoms have between them formed 3 N–N bonds of 1.30 to 1.41 Å.", "At a charge of +1, HSE06 leaves a force of 2.1 eV/Å, net of any in the perfect cell, on an atom of a localised state that misses being stable by 0.12 eV, so that state might gain up to some tenths of an eV by relaxing.", "These further numbers aren't settled. By HSE06's own states, at +3, +2 and +1, (+2/+1) lies 0.10 eV inside the conduction band.", "In r²SCAN the crystal's bands meet or nearly do, so its step to the valence-band top is rough.", "The remaining notes are on the crystal's structure and ground state.", "The crystal lies 13 meV per atom above another structure of this formula, a measured one (COD 1010169) in space group P6_3mc.", "The ground state's bands, in r²SCAN, touch or overlap only slightly, and that functional can close a real gap."]}, "run_times": {"this_property": ["Our DFT code, r²SCAN single point, 2 runs (2 atoms): 3 s (7×7×7 k-mesh) and 6 s (19×19×19 k-mesh) on 4 vCPUs (AMD EPYC).", "Our DFT code, HSE06 single point (2 atoms, 8×8×8 k-mesh): 4 s on 16 vCPUs (AMD EPYC).", "Our DFT code, HSE06 single point with band energies (2 atoms, 8×8×8 k-mesh, bands at 2 k-points): 9 s on 16 vCPUs (AMD EPYC).", "Our DFT code, r²SCAN single point with band energies (2 atoms, 8×8×8 k-mesh, bands at 4 k-points): 4 s on 4 vCPUs (AMD EPYC).", "Our DFT code, r²SCAN DFPT permittivity and Born charges with their ground state, stopped by an error (2 atoms, 6×6×6 k-mesh): 2 s on 16 vCPUs (AMD EPYC).", "Our DFT code, HSE06 DFPT permittivity and Born charges with their ground state (2 atoms, 6×6×6 k-mesh): 2.7 min on 16 vCPUs (Intel Xeon).", "Our DFT code, r²SCAN DFPT Γ-point phonons with their ground state (2 atoms, 6×6×6 k-mesh): 13 s on 4 vCPUs (AMD EPYC).", "pydefect, finite-size charge corrections, 48 runs: 2 to 3 s each on 4 vCPUs, summing to 2.0 min.", "Its runs, timed or not, include those on the perfect crystal, and the semilocal search for the defect's structures."]}}